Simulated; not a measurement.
{"material": "amorphous Hf₀.₉Al₀.₁O₁.₁₉N₀.₅₁ on monolayer MoS₂", "family": "amorphous insulators on monolayer channels", "design": {"channel": "MoS2", "host": "Hf", "guest": "Al", "share": 0.1, "nitrogen": 0.3}, "what": "one periodic stack of amorphous Hf₀.₉Al₀.₁O₁.₁₉N₀.₅₁ and monolayer MoS₂, with two interfaces", "formula": "Al4Hf37Mo12H8N22O51S24", "method": "A stack is periodic, with one perfect trigonal prismatic sheet of 12 formula units between the two faces of a film of the insulator. The film was melted and quenched alone by the learned potential PET-MAD, with every mass set to 25 u, and four hydrogens on each face, which extra anions balance (two H₂O in an oxide). Restraints kept it within 21 Å, the anions apart, and each hydrogen on an anion near its face. That potential, with D3's dispersion, laid the sheet on the film and set the stack's height. Then r²SCAN+rVV10 relaxed its atoms for up to about eight steps at Γ, and r²SCAN at one other k-point lined up the sheet and the film's middle by the potentials at their atoms. The insulator's edges are medians over 6 cells of the glass alone, which PET-MAD quenched and r²SCAN relaxed. They are from PBE0 with 1/ε∞ of exact exchange, in one snapshot of PET-MAD's zero-point and 300 K vibrations. The sheet is cut from the 2H crystal, as r²SCAN+rVV10 relaxes that. Its edges are the free sheet's in HSE06, each moved as spin–orbit coupling moves r²SCAN's. The code is our DFT code, but for the crystal, the spin–orbit shifts and the glass's ε∞, which are VASP's.", "check_against_measurements": {"summary": "This method failed its check, against 20 barriers for holes by photoemission on MoS₂ and WS₂ of one or more layers. A change of insulator was 1.31 eV off (root mean square), where 0.5 was allowed and predicting no change gives 1.28. The values were 1.0 eV off, and the worst, one each of TiO₂ and ZnO, 2.5 eV. Three changes of channel on silica were 0.95 eV off, against 0.57. Six conduction edges by internal photoemission were from 0.4 eV too low to 1.4 eV too high. These figures are from before hydrogen was tethered to the anions in the melt. The channel's gap, which the barrier for electrons subtracts, is unchecked, as are the density, the permittivity and the bonds.", "properties": {}}, "caveats": ["The barriers rest on the dipoles of the film's faces, which the potential and the assumed amount of hydrogen set, and the standard errors leave that out. The potential feels no long-range field, and nothing keeps a film unpolarised. So a stack's barriers are for the film's middle, between faces whose own can differ by 2 eV. An insulator that is grown on a sheet may meet it quite differently, and its screening of the sheet's gap isn't included.", "A stack has a gap if r²SCAN gives it over 0.3 eV at its one k-point. The others are averaged in, and the mean is unsound if they are the majority.", "By our own rule, a cell is partly crystallised if its cations' strongest Bragg peak is over half a perfect crystal's. Glassy ones have 0.15 to 0.4 of it, and some lie between.", "The hybrid's gaps of these glasses can miss those of real films by about 2 eV either way. Silica's is 9.9 eV against a measured 8.9 (Afanas'ev and Stesmans, 2000).", "The quick quench leaves defects in some films, such as molecules of water, or silicon with under four anions."], "against_photoemission": "This very pair wasn't compared. In the check's HfO₂ on multilayer MoS₂, the barrier for holes is 0.19 eV above the median of 2 series of measurements (whose values span 0.2 eV). Nitrogen moves the valence edge, and this design may miss by another amount.", "this_stack": {"electron_barrier_ev": 1.911, "hole_barrier_ev": 0.38, "r2scan_gap_at_one_k_point_ev": 1.32}, "mean_of_all_stacks": {"electron_barrier_ev": 1.854, "hole_barrier_ev": 0.437, "percent_with_a_gap": 100.0}, "partly_crystallised": false, "strongest_bragg_peak_of_the_cations": 0.322, "closest_pair_across_without_hydrogen": {"atoms": "S–O", "angstrom": 2.81}, "hydrogens_on_no_anion": 0, "oxygens_with_two_or_more_hydrogens": 0, "quench_ps": 14.1, "structure_from_learned_potential": {"lattice_angstrom": [[11.0, 0.0, 0.0], [-5.5, 9.526, 0.0], [0.0, 0.0, 22.761]], "sites_fractional": [["Mo", 0.1277, 0.6372, 0.064], ["S", 0.7959, 0.3053, 0.9939], ["S", 0.7955, 0.3066, 0.1309], ["Mo", 0.2963, 0.975, 0.0643], ["S", 0.9635, 0.6401, 0.9943], ["S", 0.9589, 0.638, 0.1299], ["Mo", 0.1296, 0.1399, 0.064], ["S", 0.7956, 0.8064, 0.9945], ["S", 0.7966, 0.8071, 0.1314], ["Mo", 0.2965, 0.4725, 0.0648], ["S", 0.9643, 0.1401, 0.995], ["S", 0.9627, 0.1398, 0.1318], ["Mo", 0.4649, 0.8056, 0.064], ["S", 0.1312, 0.4732, 0.9959], ["S", 0.1281, 0.472, 0.1328], ["Mo", 0.4599, 0.3049, 0.0632], ["S", 0.1308, 0.9743, 0.9947], ["S", 0.1279, 0.972, 0.1321], ["Mo", 0.6288, 0.6413, 0.0634], ["S", 0.2945, 0.3063, 0.9957], ["S", 0.2961, 0.3052, 0.1329], ["Mo", 0.7974, 0.9734, 0.0629], ["S", 0.4618, 0.6386, 0.9957], ["S", 0.4637, 0.6403, 0.1327], ["Mo", 0.6289, 0.1398, 0.0626], ["S", 0.2964, 0.8075, 0.9976], ["S", 0.2966, 0.8046, 0.1313], ["Mo", 0.7951, 0.4721, 0.0618], ["S", 0.4614, 0.1391, 0.9948], ["S", 0.4639, 0.1425, 0.1312], ["Mo", 0.9619, 0.8064, 0.0627], ["S", 0.626, 0.4729, 0.9962], ["S", 0.6279, 0.4725, 0.13], ["Mo", 0.9632, 0.3059, 0.0632], ["S", 0.6293, 0.9722, 0.9948], ["S", 0.6326, 0.9747, 0.1309], ["O", 0.9742, 0.843, 0.3076], ["Al", 0.1574, 0.533, 0.8506], ["Hf", 0.7019, 0.3185, 0.6995], ["O", 0.6358, 0.0454, 0.4628], ["O", 0.8189, 0.9908, 0.4128], ["O", 0.1361, 0.9698, 0.7106], ["O", 0.6949, 0.8466, 0.554], ["O", 0.0917, 0.3632, 0.6182], ["N", 0.2908, 0.0844, 0.2762], ["O", 0.4056, 0.4657, 0.5877], ["N", 0.5145, 0.3009, 0.3429], ["Hf", 0.1571, 0.9722, 0.3526], ["N", 0.1926, 0.4581, 0.5016], ["Hf", 0.9008, 0.2149, 0.5856], ["N", 0.9397, 0.0431, 0.6307], ["O", 0.8308, 0.613, 0.5224], ["O", 0.1049, 0.7236, 0.2358], ["Al", 0.6375, 0.4671, 0.307], ["Hf", 0.9067, 0.5326, 0.5857], ["O", 0.5525, 0.3055, 0.6438], ["O", 0.6852, 0.15, 0.321], ["O", 0.6361, 0.191, 0.8324], ["N", 0.0164, 0.9158, 0.4263], ["Hf", 0.5875, 0.5033, 0.804], ["O", 0.3023, 0.8979, 0.6569], ["Hf", 0.4849, 0.1045, 0.3189], ["O", 0.9677, 0.5922, 0.4399], ["N", 0.2782, 0.5789, 0.6699], ["Hf", 0.3165, 0.2882, 0.2981], ["O", 0.3563, 0.0514, 0.3947], ["O", 0.43, 0.4404, 0.7397], ["N", 0.2685, 0.1983, 0.6315], ["Hf", 0.0571, 0.429, 0.707], ["O", 0.983, 0.4581, 0.8718], ["O", 0.0588, 0.6325, 0.6938], ["O", 0.7206, 0.4942, 0.8691], ["O", 0.8764, 0.3371, 0.7565], ["Hf", 0.3685, 0.1083, 0.679], ["N", 0.1041, 0.6422, 0.5625], ["Hf", 0.3884, 0.2635, 0.4225], ["O", 0.9787, 0.472, 0.3089], ["Hf", 0.0539, 0.1322, 0.438], ["O", 0.6498, 0.7749, 0.6577], ["O", 0.1882, 0.5725, 0.4038], ["Hf", 0.4738, 0.6315, 0.3343], ["O", 0.3984, 0.7846, 0.5673], ["O", 0.4594, 0.9866, 0.2372], ["O", 0.7638, 0.3214, 0.4274], ["O", 0.502, 0.8527, 0.7025], ["Hf", 0.2821, 0.7401, 0.7176], ["N", 0.0681, 0.8943, 0.5644], ["O", 0.1759, 0.5706, 0.7748], ["O", 0.7712, 0.5093, 0.2516], ["Hf", 0.1279, 0.4365, 0.3279], ["Hf", 0.8044, 0.3786, 0.8316], ["O", 0.9725, 0.1421, 0.5207], ["O", 0.0268, 0.7658, 0.7998], ["O", 0.869, 0.3689, 0.6475], ["Al", 0.531, 0.0409, 0.7903], ["O", 0.3521, 0.1689, 0.7615], ["O", 0.3053, 0.6845, 0.8752], ["Hf", 0.0135, 0.4372, 0.4629], ["O", 0.1625, 0.3177, 0.2738], ["Hf", 0.6523, 0.8484, 0.4678], ["Hf", 0.1099, 0.0946, 0.5715], ["N", 0.1951, 0.1722, 0.3714], ["Hf", 0.3134, 0.7923, 0.4088], ["N", 0.9983, 0.2834, 0.401], ["Hf", 0.7479, 0.4989, 0.4426], ["O", 0.1995, 0.3933, 0.8582], ["Hf", 0.2935, 0.7907, 0.2686], ["O", 0.5746, 0.9097, 0.8134], ["O", 0.6431, 0.6991, 0.803], ["N", 0.3769, 0.4481, 0.3875], ["O", 0.2301, 0.8406, 0.4776], ["O", 0.8448, 0.6453, 0.6391], ["O", 0.6648, 0.7926, 0.3264], ["N", 0.2486, 0.2032, 0.4981], ["O", 0.1045, 0.0865, 0.8114], ["Al", 0.3182, 0.533, 0.4425], ["O", 0.1652, 0.7778, 0.3448], ["Hf", 0.4227, 0.2953, 0.5608], ["O", 0.6848, 0.0887, 0.5918], ["Hf", 0.2653, 0.288, 0.7986], ["Hf", 0.629, 0.1896, 0.5157], ["Hf", 0.2723, 0.8883, 0.5678], ["N", 0.7438, 0.4831, 0.7559], ["N", 0.1347, 0.2903, 0.7277], ["Hf", 0.1817, 0.9592, 0.7924], ["N", 0.3075, 0.6249, 0.2927], ["Hf", 0.0041, 0.0678, 0.719], ["N", 0.4984, 0.4957, 0.2741], ["Hf", 0.78, 0.1605, 0.3933], ["Hf", 0.8328, 0.8221, 0.6186], ["N", 0.8539, 0.3441, 0.5335], ["Hf", 0.8219, 0.7995, 0.3694], ["Hf", 0.57, 0.8839, 0.6159], ["O", 0.7167, 0.7141, 0.4473], ["O", 0.8627, 0.8313, 0.7137], ["O", 0.4283, 0.3777, 0.8532], ["O", 0.4327, 0.8975, 0.3409], ["Hf", 0.0202, 0.779, 0.4866], ["Hf", 0.9622, 0.6404, 0.2982], ["O", 0.3424, 0.9172, 0.7828], ["O", 0.8238, 0.0367, 0.7496], ["N", 0.7746, 0.5888, 0.3587], ["Hf", 0.3134, 0.406, 0.6681], ["N", 0.4324, 0.0913, 0.5607], ["Hf", 0.2377, 0.5667, 0.5764], ["O", 0.5584, 0.1215, 0.7182], ["N", 0.5604, 0.339, 0.4874], ["N", 0.4543, 0.724, 0.4341], ["Hf", 0.6692, 0.8439, 0.7464], ["Hf", 0.9153, 0.6765, 0.7283], ["H", 0.5122, 0.536, 0.2327], ["H", 0.5457, 0.9911, 0.2245], ["H", 0.2592, 0.0463, 0.2347], ["H", 0.7588, 0.4752, 0.2118], ["H", 0.2685, 0.418, 0.8891], ["H", 0.3102, 0.726, 0.9128], ["H", 0.6897, 0.4831, 0.9099], ["H", 0.5002, 0.8341, 0.8364]]}, "structure_after_r2scan": {"lattice_angstrom": [[11.0, 0.0, 0.0], [-5.5, 9.526, 0.0], [0.0, 0.0, 22.761]], "sites_fractional": [["Mo", 0.12, 0.6424, 0.0633], ["S", 0.7875, 0.3091, 0.9937], ["S", 0.7872, 0.3102, 0.1311], ["Mo", 0.2882, 0.9781, 0.0646], ["S", 0.9551, 0.6435, 0.9934], ["S", 0.9518, 0.6415, 0.1304], ["Mo", 0.1206, 0.1435, 0.0637], ["S", 0.7882, 0.8098, 0.9937], ["S", 0.7884, 0.8108, 0.1315], ["Mo", 0.2879, 0.4772, 0.0642], ["S", 0.9561, 0.1446, 0.9939], ["S", 0.9537, 0.1432, 0.1318], ["Mo", 0.4558, 0.8103, 0.0629], ["S", 0.1222, 0.4769, 0.9953], ["S", 0.1199, 0.4764, 0.1326], ["Mo", 0.4528, 0.309, 0.063], ["S", 0.1222, 0.9774, 0.995], ["S", 0.1192, 0.9756, 0.1324], ["Mo", 0.6212, 0.6448, 0.063], ["S", 0.2863, 0.31, 0.9951], ["S", 0.2878, 0.3096, 0.1327], ["Mo", 0.7892, 0.9773, 0.0621], ["S", 0.4539, 0.6429, 0.9946], ["S", 0.4556, 0.6446, 0.1323], ["Mo", 0.6204, 0.1433, 0.0626], ["S", 0.2877, 0.8126, 0.9964], ["S", 0.2889, 0.808, 0.1317], ["Mo", 0.7876, 0.4767, 0.0618], ["S", 0.4527, 0.1425, 0.9943], ["S", 0.4561, 0.146, 0.1319], ["Mo", 0.9541, 0.8091, 0.0627], ["S", 0.6181, 0.4763, 0.9954], ["S", 0.6208, 0.4767, 0.1306], ["Mo", 0.9548, 0.3101, 0.063], ["S", 0.6212, 0.9767, 0.9936], ["S", 0.6241, 0.9776, 0.1304], ["O", 0.9775, 0.8438, 0.3076], ["Al", 0.1545, 0.5294, 0.8509], ["Hf", 0.7043, 0.3193, 0.6983], ["O", 0.6353, 0.0416, 0.4631], ["O", 0.8198, 0.9889, 0.4133], ["O", 0.1371, 0.9648, 0.7102], ["O", 0.6974, 0.8451, 0.5537], ["O", 0.0962, 0.3629, 0.619], ["N", 0.2981, 0.086, 0.2777], ["O", 0.4069, 0.4671, 0.5878], ["N", 0.5227, 0.302, 0.3457], ["Hf", 0.158, 0.9706, 0.3527], ["N", 0.1945, 0.4548, 0.5003], ["Hf", 0.9055, 0.2134, 0.5864], ["N", 0.9429, 0.0423, 0.63], ["O", 0.8336, 0.6111, 0.5217], ["O", 0.1045, 0.721, 0.2358], ["Al", 0.6419, 0.4654, 0.3069], ["Hf", 0.91, 0.531, 0.5855], ["O", 0.5579, 0.3091, 0.6422], ["O", 0.6883, 0.1466, 0.3206], ["O", 0.6348, 0.1909, 0.8339], ["N", 0.0179, 0.9152, 0.4258], ["Hf", 0.59, 0.5046, 0.8037], ["O", 0.303, 0.8947, 0.6568], ["Hf", 0.4887, 0.1051, 0.3198], ["O", 0.9685, 0.5904, 0.4383], ["N", 0.2815, 0.579, 0.6704], ["Hf", 0.3192, 0.2919, 0.3003], ["O", 0.3592, 0.0516, 0.3959], ["O", 0.4326, 0.4394, 0.7404], ["N", 0.272, 0.1983, 0.632], ["Hf", 0.0578, 0.4288, 0.707], ["O", 0.9807, 0.4543, 0.8728], ["O", 0.0596, 0.6304, 0.6944], ["O", 0.7223, 0.4951, 0.8696], ["O", 0.8764, 0.336, 0.7564], ["Hf", 0.3693, 0.1043, 0.6784], ["N", 0.1065, 0.6376, 0.5626], ["Hf", 0.3918, 0.2542, 0.4234], ["O", 0.9816, 0.4692, 0.3078], ["Hf", 0.0575, 0.1322, 0.4386], ["O", 0.6517, 0.7743, 0.6575], ["O", 0.1897, 0.5713, 0.403], ["Hf", 0.4761, 0.6334, 0.333], ["O", 0.4015, 0.7823, 0.5669], ["O", 0.4655, 0.9849, 0.2368], ["O", 0.7661, 0.3188, 0.4276], ["O", 0.5055, 0.8537, 0.7024], ["Hf", 0.2844, 0.7381, 0.717], ["N", 0.0714, 0.8923, 0.5642], ["O", 0.1764, 0.5704, 0.7756], ["O", 0.7747, 0.5001, 0.2516], ["Hf", 0.1296, 0.433, 0.328], ["Hf", 0.804, 0.3773, 0.8308], ["O", 0.9782, 0.1444, 0.5211], ["O", 0.0281, 0.765, 0.8], ["O", 0.8723, 0.367, 0.6475], ["Al", 0.5335, 0.0424, 0.7901], ["O", 0.3521, 0.1673, 0.7608], ["O", 0.2966, 0.675, 0.8833], ["Hf", 0.0149, 0.4355, 0.4622], ["O", 0.1651, 0.3154, 0.2729], ["Hf", 0.654, 0.8458, 0.4675], ["Hf", 0.1155, 0.0941, 0.5713], ["N", 0.1982, 0.17, 0.3727], ["Hf", 0.3156, 0.7902, 0.4091], ["N", 0.9996, 0.2816, 0.4005], ["Hf", 0.7486, 0.4977, 0.4418], ["O", 0.2036, 0.3959, 0.8588], ["Hf", 0.2942, 0.7908, 0.2691], ["O", 0.5836, 0.9155, 0.8129], ["O", 0.644, 0.6996, 0.8025], ["N", 0.3714, 0.4448, 0.383], ["O", 0.231, 0.838, 0.4774], ["O", 0.8466, 0.6435, 0.6393], ["O", 0.6673, 0.7955, 0.325], ["N", 0.254, 0.2027, 0.4987], ["O", 0.1075, 0.0862, 0.8112], ["Al", 0.3185, 0.5293, 0.4406], ["O", 0.1664, 0.7752, 0.3453], ["Hf", 0.4293, 0.3002, 0.5616], ["O", 0.689, 0.088, 0.5924], ["Hf", 0.2681, 0.2873, 0.7991], ["Hf", 0.6322, 0.1872, 0.5168], ["Hf", 0.2757, 0.8867, 0.5673], ["N", 0.7465, 0.4834, 0.756], ["N", 0.138, 0.2911, 0.7284], ["Hf", 0.1833, 0.9579, 0.7921], ["N", 0.3081, 0.6248, 0.2917], ["Hf", 0.008, 0.0681, 0.7185], ["N", 0.5037, 0.495, 0.2742], ["Hf", 0.7808, 0.1579, 0.3934], ["Hf", 0.834, 0.8201, 0.6184], ["N", 0.8572, 0.3426, 0.5335], ["Hf", 0.8234, 0.801, 0.3682], ["Hf", 0.5725, 0.883, 0.6156], ["O", 0.7183, 0.7118, 0.4463], ["O", 0.8648, 0.8317, 0.7135], ["O", 0.4321, 0.3786, 0.8539], ["O", 0.4335, 0.8973, 0.3412], ["Hf", 0.0217, 0.7784, 0.4859], ["Hf", 0.9651, 0.6381, 0.3002], ["O", 0.3461, 0.918, 0.784], ["O", 0.8275, 0.0387, 0.7473], ["N", 0.7784, 0.5913, 0.3577], ["Hf", 0.3152, 0.4053, 0.6689], ["N", 0.4357, 0.0892, 0.5628], ["Hf", 0.2427, 0.5635, 0.5753], ["O", 0.5611, 0.1233, 0.7183], ["N", 0.5627, 0.3364, 0.488], ["N", 0.4566, 0.7205, 0.432], ["Hf", 0.6739, 0.8453, 0.7453], ["Hf", 0.9175, 0.6766, 0.728], ["H", 0.5176, 0.5335, 0.2324], ["H", 0.5543, 0.987, 0.2334], ["H", 0.2643, 0.0487, 0.2363], ["H", 0.776, 0.4353, 0.2233], ["H", 0.2767, 0.4246, 0.8882], ["H", 0.2834, 0.7456, 0.902], ["H", 0.6809, 0.4732, 0.9085], ["H", 0.5169, 0.8416, 0.8384]]}, "definitions": "The barrier for holes is the channel's valence edge less the insulator's, and that for electrons is the insulator's conduction edge less the channel's. By our own rule, the glass's valence edge passes over one filled level for every 20 anions, which in oxides usually puts it 0.2 to 0.7 eV under the highest, and with nitrogen can put it further. Its conduction edge passes over up to as many empty levels that are spread over fewer than ten atoms.", "run_times": ["r²SCAN and HSE06 on the channel in our DFT code, 2 runs (3 to 12 atoms): 8 to 30 s each on 16 vCPUs (AMD EPYC, Intel Xeon).", "melt, quench and vibrations of the glass with PET-MAD, 6 runs (105 atoms): 884 to 3,028 s each on 4 vCPUs (AMD EPYC, Intel Xeon).", "r²SCAN relaxation of the glass in our DFT code, 6 runs (105 atoms): 165 to 512 s each on 16 vCPUs (AMD EPYC, Intel Xeon).", "levels of the glass in our DFT code, once with HSE06 and twice with dielectric-dependent PBE0, 6 runs (105 atoms): 536 to 952 s each on 16 vCPUs (AMD EPYC, Intel Xeon).", "melt and quench of the film with PET-MAD, 16 runs (122 atoms): 1,009 to 1,799 s each on 4 vCPUs (AMD EPYC, Intel Xeon).", "relaxation of the sheet on the film with PET-MAD and D3, 16 runs (158 atoms): 444 to 797 s each on 4 vCPUs (AMD EPYC).", "r²SCAN+rVV10 relaxation of the stack in our DFT code, 16 runs (158 atoms): 113 to 190 s each on 16 vCPUs (AMD EPYC, Intel Xeon)."]}